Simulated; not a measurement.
{"formula": "LaInMo2O8", "space_group": "P-3m1", "property": "band gap under pressure", "method": {"name": "r²SCAN+U (U = 2.7 eV on Mo), from cells of slightly less and more volume with the shape and atoms relaxed, at 0 K", "program": "dft", "known_error": "In our tests of r²SCAN on nine mostly stiff crystals without moments, the gap's dE/d ln V was on average 1.0 eV from the measured one and its dE/dP 7 meV per GPa, though a soft crystal's error per GPa can be many times that."}, "notes": ["The remaining notes are on the crystal's structure and ground state.", "In our tests on oxides, the gap in r²SCAN with a U missed measured ones by 0.5 eV on average, and was about as often too wide as too narrow."], "structure": {"cell": {"a": 6.108, "c": 7.619}, "sites": [["La", "1a", 0, 0, 0], ["In", "1b", 0, 0, 0.5], ["Mo", "2d", "1/3", "2/3", 0.2798], ["O", "2d", "1/3", "2/3", 0.5054], ["O", "6i", 0.1739, 0.8261, 0.2026]], "relaxed_in": "r²SCAN+U (U = 2.7 eV on Mo)", "starting_structure": "a calculated one from the Open Quantum Materials Database"}, "values": {"gap_slope_with_pressure_meV_per_GPa": -306, "gap_slope_with_log_volume_eV": 8.9, "least_direct_gap_slope_with_log_volume_eV": 8.9, "hydrostatic_bulk_modulus_GPa": 29.1}, "ground_state": {"method": "r²SCAN+U", "program": "dft", "energy_above_hull_meV_per_atom": 190, "band_gap_eV": 3.4, "magnetic_order": "none"}, "notes_on_the_results": {"notes": ["With 2% less and more volume (steps of 0.02 in ln V), and the shape and atoms relaxed, the pressure changes by +0.63 and −0.54 GPa, which is a bulk modulus of 29.1 GPa. Each 1% of volume changes a by 0.21% and c by 0.58%.", "The r²SCAN+U gap changes by −179 meV when squeezed and by +176 meV when stretched, so dE/d ln V is 8.90 eV and dE/dP is −305.8 meV per GPa.", "The gap stays direct, so the least direct gap has nearly the same slope."]}, "run_times": {"this_property": ["r²SCAN+U relaxation in a fixed cell, 5 runs (12 atoms, 144 k-points): from 7 s (2 steps) to 13 s (5 steps) on 16 vCPUs (AMD EPYC), summing to 53 s.", "r²SCAN+U single point with band energies, 3 runs (12 atoms, 144 k-points, bands at 35 k-points): 12 to 17 s each on 4 vCPUs (AMD EPYC), summing to 46 s.", "Together these used 17 vCPU-minutes."]}}